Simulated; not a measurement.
{"formula": "BaWO4", "space_group": "I4_1/a", "property": "relaxed structure and ground state", "method": {"name": "BEEF-vdW", "program": "VASP 6.6.1", "in_general": "The crystal is relaxed with density functional theory in VASP, a plane-wave PAW code, using BEEF-vdW, a nonlocal van der Waals functional that was trained on molecules, solids and surfaces, with spin. DFT starts from a learned potential's guess (PET-MAD or PET-OMat) where that lies near the starting structure, and from the starting structure too where the guess goes far. A few collinear magnetic orders are tried wherever a moment survives, and the relaxation keeps the starting symmetry unless such an order lowers it. All this is at 0 K, for perfectly ordered crystals, without zero-point energy, spin–orbit coupling or a Hubbard U. VASP gives the energies, forces and stresses, and our own optimiser moves the atoms and the cell, with the stress corrected for the finite cutoff."}, "values": {"volume_Å3_per_atom": 17.73, "density_g_per_cm3": 6.01, "formation_energy_eV_per_atom": -2.747, "band_gap_eV": 4.78, "least_direct_gap_eV": 4.78, "magnetic_order": "none"}, "structure": {"origin_choice": 2, "cell": {"a": 5.717, "c": 13.019}, "sites": [["Ba", "4a", 0, 0.25, 0.125], ["W", "4b", 0, 0.25, 0.625], ["O", "16f", 0.1187, 0.0173, 0.7019]], "relaxed_in": "BEEF-vdW", "starting_structure": "a calculated one from the Materials Project", "before_relaxation": {"space_group": "I4_1/a", "origin_choice": 2, "cell": {"a": 5.667, "c": 12.739}, "sites": [["Ba", "4a", 0, 0.25, 0.125], ["W", "4b", 0, 0.25, 0.625], ["O", "16f", 0.1255, 0.0193, 0.7036]]}}, "notes_on_the_results": {"notes": ["Relaxed BaWO₄: space group I4_1/a, 12 atoms in the primitive cell, 17.73 Å³ per atom, 6.01 g/cm³", "Neighbours: Ba has 8 O (4 at 2.81 and 4 at 2.84 Å) [BaO₈ triangular dodecahedron]. W has 4 O at 1.80 Å [WO₄ tetrahedron]. O has 1 W at 1.80 Å and 2 Ba at 2.81 and 2.84 Å.", "Formation energy: −2.747 eV per atom, from bcc Ba (space group Im-3m), bcc W (space group Im-3m) and O₂ molecules.", "Magnetism: no moments survive from a start with parallel spins.", "Band gap (BEEF-vdW): 4.78 eV, direct, at Γ."]}, "run_times": {"this_calculation": ["VASP, BEEF-vdW single point, 2 runs (12 atoms): 58 s (32 k-points, spin-polarised, light settings) and 2.1 min (128 k-points) on 16 vCPUs.", "The learned potential PET-OMat, finite-difference Hessian to precondition DFT's relaxation (12 atoms): 7 s on 4 vCPUs (AMD EPYC).", "VASP, BEEF-vdW relaxation (12 atoms, 32 k-points, 5 steps): 3.8 min on 16 vCPUs (AMD EPYC).", "VASP, BEEF-vdW single point with band energies (12 atoms, 4×4×4 k-mesh, bands at 65 k-points): 2.4 min on 16 vCPUs (Intel Xeon).", "Together these used 2.5 vCPU-hours."]}}